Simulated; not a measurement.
{"series": "Capture at the (-4/-5) level of defects on a site of Hf in polar orthorhombic HfO₂", "what_changes": "the atom that is put in", "about": "These values are gathered from the members' own records, and the series may have further members that aren't given here. A pair of members is compared in the methods that have both. The methods disagree on it if two put it in opposite orders, each by more than any stated margin, and it's otherwise too close to tell if one is within that margin. Signs are counted likewise. A percentage is null where the mean size is within the margin. Agreement between methods doesn't show that they're right.", "quantities": [{"quantity": "the level above the valence band, in eV", "methods_and_checks": ["DFT, in supercells of 120 to 224 sites, with the screened hybrid HSE06, r²SCAN with 1/ε∞ of exact exchange (DD-r²SCAN), the middle-range hybrid HISS and plain r²SCAN. Each has its own band edges and its own curves, along the line between the two charges' minima. A small v is a vacancy. HSE06's levels passed their lab check, missing 55 measured ones, mostly in Si, Ge and GaN, by 0.13 eV on average (10% of the gap), while HISS's and r²SCAN's failed it. HSE06's differences within a host missed by 0.14 eV, nearly their own mean size, its only three in oxides were about 0.4 eV too shallow, and no gate oxide or silicon nitride was checked."], "members": [{"member": "Ta_Hf", "note": "Its own record has further notes.", "HSE06": 5.74, "DD-r²SCAN": 6.24, "HISS": 6.52, "r²SCAN": 4.9}, {"member": "W_Hf", "note": "-5 is never the stable charge. Its own record has further notes. It's outside the gap in r²SCAN.", "HSE06": 5.86, "DD-r²SCAN": 6.23, "HISS": 6.55, "r²SCAN": 5.0}], "agreement": {"margin": 0.03, "all methods": {"on_each_member's_sign": {"agree": 2, "disagree": 0}, "on_each_pair's_order": {"agree": 0, "disagree": 0, "too_close_to_tell": 1}}, "DD-r²SCAN against HSE06": {"on_each_member's_sign": {"agree": 2, "disagree": 0}, "on_each_pair's_order": {"agree": 0, "disagree": 0, "too_close_to_tell": 1}, "mean_difference": 0.435, "mean_absolute_difference_as_percent_of_the_mean_size": 7.5, "mean_absolute_difference_in_changes_between_members_as_percent_of_their_mean_size": 108.3}, "HISS against HSE06": {"on_each_member's_sign": {"agree": 2, "disagree": 0}, "on_each_pair's_order": {"agree": 0, "disagree": 0, "too_close_to_tell": 1}, "mean_difference": 0.735, "mean_absolute_difference_as_percent_of_the_mean_size": 12.7, "mean_absolute_difference_in_changes_between_members_as_percent_of_their_mean_size": 75.0}, "r²SCAN against HSE06": {"on_each_member's_sign": {"agree": 2, "disagree": 0}, "on_each_pair's_order": {"agree": 1, "disagree": 0}, "mean_difference": -0.85, "mean_absolute_difference_as_percent_of_the_mean_size": 14.7, "mean_absolute_difference_in_changes_between_members_as_percent_of_their_mean_size": 16.7}}}, {"quantity": "the mean of the two charges' relaxation energies, in eV", "methods_and_checks": ["DFT, in supercells of 120 to 224 sites, with the screened hybrid HSE06, r²SCAN with 1/ε∞ of exact exchange (DD-r²SCAN), the middle-range hybrid HISS and plain r²SCAN. Each has its own band edges and its own curves, along the line between the two charges' minima. A small v is a vacancy. These missed their lab check: 20 in HSE06, mostly in GaN, were too large by 0.17 eV on average (53% of their mean), as an offset and not a factor, though changes within a host were good to 28%."], "members": [{"member": "Ta_Hf", "note": "Its own record has further notes.", "HSE06": 0.75, "DD-r²SCAN": 0.78, "HISS": 0.81, "r²SCAN": 0.68}, {"member": "W_Hf", "note": "-5 is never the stable charge. Its own record has further notes. r²SCAN's rests on an extended curve.", "HSE06": 0.93, "DD-r²SCAN": 0.99, "HISS": 1.02, "r²SCAN": 0.84}], "agreement": {"margin": 0.03, "all methods": {"on_each_member's_sign": {"agree": 2, "disagree": 0}, "on_each_pair's_order": {"agree": 1, "disagree": 0}}, "DD-r²SCAN against HSE06": {"on_each_member's_sign": {"agree": 2, "disagree": 0}, "on_each_pair's_order": {"agree": 1, "disagree": 0}, "mean_difference": 0.045, "mean_absolute_difference_as_percent_of_the_mean_size": 5.4, "mean_absolute_difference_in_changes_between_members_as_percent_of_their_mean_size": 16.7}, "HISS against HSE06": {"on_each_member's_sign": {"agree": 2, "disagree": 0}, "on_each_pair's_order": {"agree": 1, "disagree": 0}, "mean_difference": 0.075, "mean_absolute_difference_as_percent_of_the_mean_size": 8.9, "mean_absolute_difference_in_changes_between_members_as_percent_of_their_mean_size": 16.7}, "r²SCAN against HSE06": {"on_each_member's_sign": {"agree": 2, "disagree": 0}, "on_each_pair's_order": {"agree": 1, "disagree": 0}, "mean_difference": -0.08, "mean_absolute_difference_as_percent_of_the_mean_size": 9.5, "mean_absolute_difference_in_changes_between_members_as_percent_of_their_mean_size": 11.1}}}, {"quantity": "the classical barrier to capturing an electron, in eV, where the level is in the gap and the curves give one under 2.5", "methods_and_checks": ["DFT, in supercells of 120 to 224 sites, with the screened hybrid HSE06, r²SCAN with 1/ε∞ of exact exchange (DD-r²SCAN), the middle-range hybrid HISS and plain r²SCAN. Each has its own band edges and its own curves, along the line between the two charges' minima. A small v is a vacancy. These missed their lab check: half of 16 in HSE06 were 0.12 to 2.3 eV where the measured activation energy is under 0.09, so a high one doesn't show that the real capture is slow."], "members": [{"member": "Ta_Hf", "note": "Its own record has further notes.", "HSE06": 0.05, "DD-r²SCAN": 0.01, "HISS": 0.04}, {"member": "W_Hf", "note": "-5 is never the stable charge. Its own record has further notes.", "DD-r²SCAN": 0.03, "HISS": 0.08}]}]}